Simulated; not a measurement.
{"formula": "K6Si2OS6", "space_group": "P2_1/c", "property": "orbital make-up of the electronic states", "method": {"name": "r²SCAN+rVV10, with Löwdin's projections of the states", "program": "our DFT code", "known_error": "In our tests on 61 crystals, our DFT code and VASP agreed within 0.05 eV on a centre and 1 point on a share nine times in ten, but another choice of orbitals often changes a share by 10 to 60% of itself, and typically moves a centre by 0.1 eV, or by 0.3 for an early metal's d and 0.7 for a metal's p."}, "notes": ["Our DFT code projects the states on free atoms' orbitals, made orthogonal by Löwdin's method, and our own script averages over energy, so counts and shares are approximate.", "A shell's centre is the mean energy of the middle 80% of its filled states, over all its element's atoms, and its marks are the means around their 10% and 90% points. Its count includes its share of the bonds, so a formally empty shell has one too.", "Energies are from the valence-band top, and states are counted down to −12 eV, or −17 for K 3p. A shell may have gaps between its marks, so its centre is a mean and needn't be a level. Weight in a distant band can pull a mark far out, and the centre too.", "The shares of the highest filled and the lowest empty state are means over any states that are degenerate with them. Those within 0.3 eV can differ, since a flatter band nearby can outweigh that state.", "The remaining notes are on the crystal's structure and ground state.", "The gap in r²SCAN+rVV10 is typically 20 to 30% too narrow, by our tests."], "caution": "Some of these results are doubtful; see the notes after them.", "structure": {"cell": {"a": 8.623, "b": 11.625, "c": 8.285, "beta": 111.44}, "sites": [["K", "4e", 0.0494, 0.2195, 0.6916], ["K", "4e", 0.2692, 0.5629, 0.2821], ["K", "4e", 0.4954, 0.1707, 0.4892], ["Si", "4e", 0.1851, 0.5106, 0.6508], ["O", "2a", 0, 0, 0], ["S", "4e", 0.1623, 0.0237, 0.3925], ["S", "4e", 0.259, 0.682, 0.6312], ["S", "4e", 0.3313, 0.1161, 0.0885]], "relaxed_in": "r²SCAN+rVV10", "starting_structure": "a calculated one from the Materials Project"}, "values": {"filled_shells": {"K 3p": {"electrons_per_atom": 6.0, "centre_eV": -12.87, "lower_mark_eV": -13.1, "upper_mark_eV": -12.5}, "Si 3p": {"electrons_per_atom": 1.8, "centre_eV": -5.85, "lower_mark_eV": -11.2, "upper_mark_eV": -1.9}, "O 2p": {"electrons_per_atom": 5.1, "centre_eV": -4.39, "lower_mark_eV": -8.4, "upper_mark_eV": -1.2}, "S 3p": {"electrons_per_atom": 5.0, "centre_eV": -1.16, "lower_mark_eV": -3.6, "upper_mark_eV": -0.2}}, "shares_within_0.3_eV_of_the_valence_band_top_percent": {"S 3p": 94, "O 2p": 3, "the rest": 3}, "shares_within_0.3_eV_of_the_conduction_band_bottom_percent": {"S 3p": 5, "Si 3p": 2, "the rest": 93}, "shares_of_the_highest_filled_state_percent": {"S 3p": 98, "the rest": 2}, "shares_of_the_lowest_empty_state_percent": {"S 3p": 2, "Si 3p": 2, "the rest": 96}}, "ground_state": {"method": "r²SCAN+rVV10", "program": "our DFT code", "energy_above_hull_meV_per_atom": 0, "magnetic_order": "none"}, "notes_on_the_results": {"notes": ["What a shell has below the lowest energy that is counted, as in the 2s bands of N, O and F, is left out, so its count can be short. That limit may run through a band here, so the marks and centres of Si 3p may depend on it.", "The highest energy at which K 3p holds most of the states is −12.60 eV, and the next band begins 0.10 eV above that.", "The rest of the states lies in shells that aren't named, such as most elements' outer s, or in no orbital, as between the atoms. At the conduction-band bottom it is so large that the named shells are a poor description. Most metals' empty p shells aren't projected on, so their neighbours' counts and shares take in part of that weight."]}, "run_times": {"this_property": ["Our DFT code, r²SCAN+rVV10 single point with density of states (30 atoms, 36 k-points, 280-point k-mesh for the density of states): 93 s on 16 vCPUs (AMD EPYC)."]}}